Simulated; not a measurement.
{"formula": "Fr2MnCl6", "space_group": "Fm-3m", "property": "magnetic ground state among collinear orders", "method": {"name": "r²SCAN+U+rVV10 (U = 1.7 eV on Mn)", "program": "dft", "known_error": "On oxides and halides with a U in our tests, it told rightly whether a magnet has a net moment or is an antiferromagnet in 158 of 184, missed measured ordered moments by 0.3 μB on average, and gave an order to 10 of 11 that really have none."}, "notes": ["The moments are spins alone, and a site's is that within a sphere whose radius is about 0.4 of its atom's shortest bond.", "The values with spin–orbit coupling rest on a further run, with no atom moved and the spins started along c. All the others leave it out.", "Nearly all the compounds of Fr from which the hull is built are copies of like elements' compounds, so a missing competing phase is likelier than usual.", "In our tests on five chlorides and bromides, the gap in r²SCAN with a U was up to 1.5 eV too narrow."], "caution": "Some of these results are doubtful; see the notes after them.", "values": {"magnetic_order": "antiferromagnetic", "kind_of_order_is_decided_in_this_method": true, "net_moment_μB_per_formula_unit": 0.0, "site_moments_μB": {"Mn": [3.17, -3.17], "Cl": [0.05, -0.05]}, "with_spin_orbit": {"sizes_of_spin_moments_μB": {"Mn": 3.17}}, "without_it_on_the_same_k_points": {"sizes_of_spin_moments_μB": {"Mn": 3.17}}, "list_of_orders": [{"order": "the ground state's order (spins opposed in 2/3 of the Mn–Mn pairs at 7.26 Å)", "energy_meV_per_magnetic_atom": -1.7}, {"order": "spins opposed in half of the Mn–Mn pairs at 7.26 Å", "energy_meV_per_magnetic_atom": -1.3}, {"order": "parallel spins", "energy_meV_per_magnetic_atom": 0}]}, "structure": {"cell": {"a": 10.272}, "sites": [["Fr", "8c", 0.25, 0.25, 0.25], ["Mn", "4a", 0, 0, 0], ["Cl", "24e", 0.224, 0, 0]], "relaxed_in": "r²SCAN+U+rVV10 (U = 1.7 eV on Mn)", "starting_structure": "a guess, made by putting other elements into another crystal's structure, with its cell estimated from like compounds, by learned potentials and a fit to DFT's volumes"}, "ground_state": {"method": "r²SCAN+U+rVV10", "program": "dft", "energy_above_hull_meV_per_atom": 0}, "notes_on_the_results": {"notes": ["By their coarse meshes of k-points, the list's energies can be several meV off.", "Spins are opposed in 2/3 of the Mn–Mn pairs at 7.26 Å and in none at 10.27 Å. The spins form alternating (100) layers, 5.1 Å apart. With its spins parallel, the net moment is 3.00 μB per formula unit, which counts the spin outside the spheres too. The spins lie 7.3 Å or more apart and hardly couple, so they would be paramagnetic at all but the lowest temperatures.", "This is the lowest state found from three collinear starts. The list's distances and energies, per Mn, are from rougher runs with fewer k-points, on the structure relaxed from parallel spins. With the full k-points, and relaxed only where that promised a gain, this state lies 1.7 meV per Mn below parallel spins. Relaxing this order promised next to no gain, so its structure is the one to which the parallel start relaxed."]}}